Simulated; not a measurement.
{"fragment": "CH", "formula": "CH", "covered_by": "Si*, 9 in the cell, or 7.3 a nm²", "face": "tetragonal MoSi₂(112)", "about": "Part of a network of reactions for the thermal atomic layer deposition of MoSi2 on itself. The slab was cut from the crystal at rev-vdW-DF2's lattice (a = 3.215, c = 7.867 Å), and is 8.3 Å thick, with its lowest 57% of atoms held and Si outermost. In rev-vdW-DF2 it had the lowest surface energy of 19 endings of 9 low-index faces that aren't polar, each in its smallest cell, at chemical potentials midway between those of the film's equilibria with its two neighbouring solids. In rev-vdW-DF2's tests of this slab with Cl, CO and an adatom, a finer k-mesh than the energies' moved an energy of adsorption by up to 0.02 eV (1.8%), a wider cell (where the site was the same) by 0.03 eV (2.3%), and more held layers by 0.09 eV (7.4%), where the percentages are of those energies' mean size. Its outer atoms shift off their symmetric places, in patterns that lie within 0.02 eV a cell of one another. The film is taken to be this form of the crystal, though it may grow in another, or be amorphous.", "method": "Plane-wave PAW DFT in our DFT code. rev-vdW-DF2 made the structures and vibrations, from starts that learned potentials proposed, and r²SCAN+rVV10, optB88-vdW and RPBE are single points on those structures. optB88-vdW is close kin to rev-vdW-DF2, so their agreement shows little. RPBE has no dispersion, so it binds large fragments too weakly, to the slab and to each other. A star marks what is adsorbed. Energies are electronic, with no zero-point energy unless they say so. PET-MAD ran with D3 dispersion. The slab is Mo24Si60, with its lowest 48 atoms held, in a cell of 1.24 nm² by 25 Å, with a dipole correction. Its k-mesh is 2×2 shifted for structures and 3×3 for energies, which are extrapolated from a Gaussian smearing of 0.2 eV. Each energy had a search for lower electronic states. rev-vdW-DF2's also tested for a magnet, and the other methods have spin only where it found one. In a bond or a structure the slab's atoms are marked (s) and the layer's (l), and z is from the slab's highest atom under the layer alone. Atoms count as bonded within 1.22 times the sum of their covalent radii plus 0.1 Å, and hollows of different stacking aren't told apart. Wavenumbers are with the slab held still, so by the reduced mass the stretch of a bond to one of its atoms is too low, by up to about half where that atom is much the lighter. The layer is held still too, so the stretch of a heavy atom's bond to one of its light atoms can be several times too low. The layer serves as the surface. Its atoms stay near their places in the lowest arrangement found in which all touch the slab, and none of the slab's moves by over about 1.8 Å. Each energy is taken against that layer alone. Whatever the equation names is added to the whole layer. Whether such a layer would form, or last at a process's temperature, isn't tested here.", "the_layer_alone_in_rev-vdW-DF2": {"copies_by_their_bonds": {"Si to 1 Mo and 3 Si": 4, "Si to 1 Mo and 1 Si": 2, "Si to 1 Mo and 2 Si": 2, "Si to 2 Mo and 5 Si": 1}, "contacts_of_bonding_length_between_copies": {"Si–Si": 6}, "it_rebuilds_the_face": "It moves atoms of the slab by up to about 1.8 Å."}, "known_errors": ["Against 9 binding energies of H, O and small molecules on Ru, Rh and Ir, derived from measurements, the mean absolute error was 0.33 eV (29% of the mean size) in rev-vdW-DF2, 0.49 (43%) in r²SCAN+rVV10, 0.33 (29%) in optB88-vdW and 0.29 (25%) in RPBE. In rev-vdW-DF2, all of them were too strong. RPBE's error is mostly that of NH₃ and two alkanes, which it binds too weakly or not at all. In rev-vdW-DF2, 7 differences between them of over 0.2 eV (0.61 on average) were 25% off, and 100% had the right sign. So rev-vdW-DF2 missed our pass mark (0.2 eV and 25%, with differences under 50% off and 85% right in sign). Trends between faces are barely tested. No measured case had a halogen, a precursor or a large ligand, or was on Mo or a compound.", "That check is of clean faces. Among spectators only two values were checked, water's binding among O on Ru and CO's barrier to burning among O on Rh (with 0.44 of a layer, against the measured 0.5), and the mean absolute error was 0.18 eV (20% of the mean size) in rev-vdW-DF2, 0.33 (37%) in r²SCAN+rVV10, 0.18 (21%) in optB88-vdW and 0.27 (30%) in RPBE. These are too few for a pass.", "A lower arrangement may exist. A fragment that is no step's reactant has seldom had such a start.", "Of 161 random states and tops on covered faces, a search twice as long from another seed found one lower by over 0.1 eV for 29 (18%), by 1.12 eV at most, and only a higher one for 25. It found one for 1 of the 2 that had none.", "In 14 random cases with no spin in the narrower cells, VASP's r²SCAN+rVV10 gave the saddles' heights over their two ends within 0.008 eV of this program's on average (1.0% of their mean size), and 0.04 eV at worst."], "search": "The learned potential PET-MAD relaxed 32 starts, and then 16 changes to the lowest. Another learned potential relaxed the lowest again, with more starts. DFT relaxed 5 of the proposed structures.", "reaction": "CH4(g) → CH* + 1.5 H2(g)", "its_energy_eV": {"covered": {"rev-vdW-DF2": 1.15, "r²SCAN+rVV10": 1.19, "optB88-vdW": 1.08, "RPBE": 1.54, "range": "0.46 eV, 37% of their mean size (0.11 eV without RPBE)", "signs": "agree"}, "clean": {"rev-vdW-DF2": 0.8, "r²SCAN+rVV10": 0.85, "optB88-vdW": 0.78, "RPBE": 1.18}}, "rise_from_the_clean_face_eV": {"rev-vdW-DF2": 0.34, "r²SCAN+rVV10": 0.33, "optB88-vdW": 0.3, "RPBE": 0.36, "range": "0.06 eV, 18% of their mean size (0.04 eV without RPBE)", "signs": "agree"}, "in_rev-vdW-DF2": {"bonded": "C to 3 Si", "bonded_on_the_clean_face": "C to 1 Mo and 2 Si", "bonds_to_the_slab_Å": {"C1–Si(l)": [1.84, 1.94], "C1–Si(s)": [1.93]}, "own_bonds_Å": {"C1–H2": 1.1}, "bader_charge_e": -1.94, "bader_charges_e": {"C1": -2.02, "H2": 0.08}, "work_function_eV": {"the_layer_alone": 4.69, "with_it": 4.54}, "wavenumbers_cm-1": "469 520 619 788 834 3009", "structure_Å": "C1 0.00 0.00 1.12; H2 0.03 0.07 2.22; Si(s) 1.52 -0.51 0.05; Si(l) -0.54 1.52 0.04; Si(l) -1.23 -1.14 0.36"}, "doubts": ["Some of these results are doubtful; see the notes after them."], "notes_on_the_results": {"doubts": ["CH* on the clean face moves distant atoms of the slab by up to 0.46 Å, so its energy may include a change of the face itself."]}, "run_times": ["a search for a fragment's layers with the learned potential PET-MAD (113 atoms): 2,237 s on 16 vCPUs (AMD EPYC).", "anneals by molecular dynamics, and relaxations with a learned potential, and not DFT (93 atoms): 83 s on one shared H100.", "relaxations with a learned potential, and not DFT, 2 runs (93 to 95 atoms): 1 to 13 s each on one shared H100.", "rev-vdW-DF2 relaxation of a slab in our DFT code, 10 runs (93 to 95 atoms): 57 to 284 s each on 16 vCPUs (AMD EPYC, Intel Xeon).", "rev-vdW-DF2 single point on a slab in our DFT code, with a search for lower electronic states, 3 runs (93 to 95 atoms): 21 to 218 s each on 16 vCPUs (AMD EPYC).", "a search for a fragment's poses with the learned potential PET-MAD (95 atoms): 133 s on 16 vCPUs (AMD EPYC).", "r²SCAN+rVV10 single point on a slab in our DFT code, with a search for lower electronic states, 2 runs (93 to 95 atoms): 89 to 234 s each on 16 vCPUs (AMD EPYC, Intel Xeon).", "optB88-vdW single point on a slab in our DFT code, with a search for lower electronic states, 2 runs (93 to 95 atoms): 38 to 64 s each on 16 vCPUs (AMD EPYC, Intel Xeon).", "RPBE single point on a slab in our DFT code, with a search for lower electronic states, 2 runs (93 to 95 atoms): 24 to 90 s each on 16 vCPUs (AMD EPYC, Intel Xeon).", "rev-vdW-DF2 force constants of an adsorbate by finite differences in our DFT code (95 atoms): 214 s on 16 vCPUs (Intel Xeon)."]}